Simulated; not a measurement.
{"formula": "BaPdAuGe2", "space_group": "P4/nmm", "property": "Mössbauer parameters", "of": {"nucleus": "197Au"}, "method": {"name": "r²SCAN", "program": "dft", "known_error": "Those of linear gold(I) were 11 to 38% too small, and those of square-planar gold(III) up to 1.9 mm/s off, most of all where the measured one is near zero."}, "notes": ["Spin–orbit coupling is left out, which can move the gradients at and beside Au. In our tests it moved some heavy elements' by next to nothing, and Bi's in Bi₂Se₃ by over half.", "The line was fitted to shifts from −1.47 to +2.45 mm/s, so one outside that range may be further off."], "values": {"sites": {"Au": {"isomer_shift_mm_per_s": null, "quadrupole_splitting_mm_per_s": 0.3, "Vzz_1e21_V_per_m2": 2.8, "asymmetry": 0, "Vzz_axis": "along c"}}}, "structure": {"origin_choice": 2, "cell": {"a": 4.58, "c": 10.406}, "sites": [["Ba", "2c", 0.25, 0.25, 0.2543], ["Pd", "2c", 0.25, 0.25, 0.6163], ["Au", "2a", 0.75, 0.25, 0], ["Ge", "2b", 0.75, 0.25, 0.5], ["Ge", "2c", 0.25, 0.25, 0.866]], "relaxed_in": "r²SCAN", "starting_structure": "a calculated one from the Open Quantum Materials Database"}, "ground_state": {"method": "r²SCAN", "program": "dft", "energy_above_hull_meV_per_atom": 37, "magnetic_order": "none"}, "notes_on_the_results": {"notes": ["The parameters are for atoms at rest. Velocities are for the γ ray of 77.3 keV. The splitting has the sign of eQVzz, for the ground level's tabulated quadrupole moment Q of +547 mb (Stone, IAEA, INDC(NDS)-0833, 2021).", "At Au the isomer shift comes out as +2.77 mm/s.", "By Löwdin's projections in the DFT code, Au's d orbitals hold 9.60 electrons, and dxy + dx²−y² − (dxz + dyz)/2 − dz² is +0.01, with z along the axis of Vzz. These counts move charge from anions to cations, so they compare only between sites with like neighbours, and to about 0.03 electron. A positive imbalance makes Vzz more positive, but uneven p orbitals, which aren't counted, often outweigh it.", "The isomer shift is against a source in Pt, from the density at the nucleus by a straight line that is fitted to the measured shifts of 12 sites. It misses those by nearly a fifth of their range, so the shift isn't given as a value."]}, "run_times": {"this_property": ["r²SCAN single point with electric field gradients (10 atoms, 1,800 k-points): 83 s on 4 vCPUs (Intel Xeon).", "r²SCAN single point with electric field gradients on a coarser k-mesh as a check (10 atoms, 864 k-points): 33 s on 4 vCPUs (Intel Xeon).", "r²SCAN single point (10 atoms, 384 k-points): 33 s on 4 vCPUs (AMD EPYC).", "Together these used 9.9 vCPU-minutes."]}}